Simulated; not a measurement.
{"formula": "ZnFeRhO4", "space_group": "Imma", "property": "refractive index and optical absorption", "method": {"name": "r²SCAN+U by independent particles, moved to HSE06's gap, without excitons, local fields, phonons or spin–orbit coupling", "program": "dft", "known_error": "We have no test on magnets, and in our tests on 54 other crystals with direct gaps over 1.2 eV, it missed the refractive index measured below the gap by 3% on average."}, "notes": ["The onsets share the error of HSE06's gap. In our tests on 44 magnetic insulators of 3d metals, HSE06 missed the measured gap, mostly an edge of absorption, by 0.7 eV on average, and was usually too wide.", "The remaining notes are on the crystal's structure and ground state.", "In our tests on oxides, the gap in r²SCAN with a U missed measured ones by 0.5 eV on average, and was about as often too wide as too narrow.", "r²SCAN+U can choose the wrong magnetic order, or give one to a crystal that really has none."], "caution": "Some of these results are doubtful; see the notes after them.", "values": {"refractive_index_at_long_wavelengths": 2.33, "electronic_permittivity": 5.43, "refractive_index_at_589_nm": 2.48, "refractive_index_at_589_nm_by_polarisation": {"along a": 2.47, "along b": 2.51, "along c": 2.46}, "birefringence_at_long_wavelengths": 0.056, "birefringence_at_589_nm": 0.051, "abbe_number": null, "onset_of_direct_absorption_at_1_per_μm_eV": 2.59, "onset_above_band_gap_eV": 0.28, "onset_of_direct_absorption_at_10_per_μm_eV": 3.07, "direct_absorption_at_589_nm_per_μm": 0, "efficiency_of_an_ideal_solar_cell_0.5_μm_thick_by_direct_absorption_percent": 11.9}, "structure": {"cell": {"a": 5.958, "b": 6.068, "c": 8.411}, "sites": [["Zn", "4e", 0, 0.25, 0.6312], ["Fe", "4c", 0.25, 0.25, 0.25], ["Rh", "4a", 0, 0, 0], ["O", "8h", 0, 0.0227, 0.2439], ["O", "8i", 0.2309, 0.25, 0.0084]], "relaxed_in": "r²SCAN+U (U = 2.5 eV on Fe)", "starting_structure": "a calculated one, made by putting other elements into a structure from the Materials Project or the Crystallography Open Database and relaxing it with the learned potential PET-OMat"}, "ground_state": {"method": "r²SCAN+U", "program": "dft", "energy_above_hull_meV_per_atom": 0, "magnetic_order": "antiferromagnetic"}, "notes_on_the_results": {"notes": ["Every transition is moved up by 1.16 eV, which makes the least direct gap 2.32 eV, as in HSE06. That is also its band gap, to within 0.02 eV.", "The transition across r²SCAN+U's least direct gap is weak: its Kane energy 2|p|²/m is 0.03 eV, as a mean over polarisations (0.09 along a, 0.00 along b and 0.00 along c). The first transition at that point whose mean Kane energy is 1 eV or more lies 2.99 eV higher.", "Some polarisation reaches 1 per μm at 2.34 eV, and at 2.62 eV all of them do, a spread of 0.28 eV. By axis, it is first reached at 2.34 eV along a, 2.60 eV along b and 2.62 eV along c. In between, the strongest absorption falls back to 1.4 per μm, at 2.60 eV.", "Up to 9 eV, the mean ε₂, smoothed, has peaks of 3.7 at 4.5 eV and 9.4 at 7.1 eV.", "The mean index rises by 0.1666 from 656 to 486 nm, for an Abbe number of 8.9, which doesn't count, since the crystal absorbs at or near those wavelengths.", "Sunlight (AM1.5G) offers 8.8 mA/cm² above the band gap of 2.31 eV, of which a film 500 nm thick on a mirror, with no reflection at its front, absorbs 6.5. With only the radiative loss of a perfect absorber with that gap, a film's efficiency would be 11.9%. That is as uncertain as the absorption near the edge.", "The shift exceeds the gap that it corrects, so the strength of the absorption near the edge is uncertain. Where that absorption is strong, the index is uncertain too, even at long wavelengths. In a magnet one shift for all transitions is crude, and those within an ion's own shell, which colour many such crystals, are missing.", "The order of its spins splits polarisations that the given structure makes alike, so the spread of the onsets is unsure, and the birefringence may owe something to that order."]}, "run_times": {"this_property": ["HSE06 single point with band energies (28 atoms, 24 k-points, bands at 4 k-points, spin-polarised): 91 s on 16 vCPUs (AMD EPYC).", "r²SCAN+U single point with independent-particle optics, 2 runs (28 atoms, 160 k-points, spin-polarised): 67 s (1 k-point for the optics, 75 empty bands) and 35 min (112 empty bands) on 16 vCPUs (AMD EPYC).", "Together these used 10 vCPU-hours."]}}